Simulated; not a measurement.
{"material": "amorphous La₀.₉Al₀.₁O₁.₅ on 3C-SiC", "family": "amorphous insulators on silicon, germanium and other cubic channels", "design": {"channel": "3C-SiC", "host": "La", "guest": "Al", "share": 0.1, "nitrogen": 0}, "what": "one periodic stack of amorphous La₀.₉Al₀.₁O₁.₅ and 3C-SiC(001), with two interfaces", "formula": "Al3La27C60O65Si70", "method": "A stack is periodic, with two abrupt interfaces on 3C-SiC(001), and has no native oxide, interlayer, hydrogen or fixed charge. Both of the channel's faces end in Si. The insulator has just enough extra anions to take the electrons of the faces' cut bonds. The insulator was melted and quenched between the faces by the learned potential PET-MAD, with every mass set to 25 u, under restraints that keep the channel whole, its back bonds free of anions, the anions apart and the film unpolarised. Then r²SCAN relaxed it for up to about eight steps at one k-point, with the channel's inner planes held, and lined up the two sides by the potentials at their atoms. The insulator's edges are medians over 6 cells of the glass alone, which PET-MAD quenched and r²SCAN relaxed. They are from PBE0 with 1/ε∞ of exact exchange, in one snapshot of PET-MAD's zero-point and 300 K vibrations. The channel's edges are HSE06's at r²SCAN's lattice, with the valence edge raised as spin–orbit coupling raises r²SCAN's. The code is our DFT code, but for the channel's lattice and spin–orbit shift and the glass's ε∞, which are VASP's.", "check_against_measurements": {"summary": "This method failed its check, against internal photoemission from one group on 12 channels and photoemission from seven groups on silicon. Between channels, a change in the insulator's conduction edge over the channel's valence edge was 0.68 eV off (root mean square), where 0.5 was allowed and predicting no change gives 0.70. A change of insulator was 0.69 eV off for electrons, against 0.64, and 0.87 for holes, against 0.92. Without silica, both were about twice as far off as predicting no change. Against internal photoemission, the conduction edges of insulators other than silica lay 0.5 eV too low on silicon, on average, and 0.5 eV too high on germanium. Barriers for holes were 0.7 eV too high on average, and Al₂O₃'s and HfO₂'s on silicon 0.9 to 2.3 eV too high. Nine of the alloy channels weren't compared, SiGe among them. The channel's gap, which the barrier for electrons subtracts, is unchecked, as are the density, the permittivity and the bonds.", "properties": {}}, "caveats": ["The potential feels no long-range field, and it sets where the ions near the interface end up, and so the interface's dipole. Melting eight pairs again in r²SCAN moved their mean barriers by up to 0.7 eV, and the standard errors leave that out.", "A stack has a gap if r²SCAN gives it over 0.3 eV at its one k-point. The others are averaged in, and the mean is unsound if they are the majority.", "By our own rule, a cell is partly crystallised if its cations' strongest Bragg peak is over half a perfect crystal's. Glassy ones have 0.15 to 0.4 of it, and some lie between.", "The hybrid's gaps of these glasses can miss those of real films by about 2 eV either way. Silica's is 9.9 eV against a measured 8.9 (Afanas'ev and Stesmans, 2000)."], "this_stack": {"electron_barrier_ev": 3.088, "hole_barrier_ev": -0.031, "r2scan_gap_at_one_k_point_ev": 1.947}, "mean_of_all_stacks": {"electron_barrier_ev": 2.943, "hole_barrier_ev": 0.115, "percent_with_a_gap": 100.0}, "partly_crystallised": false, "strongest_bragg_peak_of_the_cations": 0.38, "mean_atom_of_the_channel_faces": {"bonds_to_insulator_anions": 2.0, "bonds_to_insulator_cations": 0.0, "bonds_along_the_face": 0.0, "share_with_under_four_bonds": 0.0}, "largest_force_left_ev_angstrom": 0.1, "quench_ps": 13.8, "structure_from_learned_potential": {"lattice_angstrom": [[8.708, 4.354, 0.0], [-4.354, 8.708, 0.0], [0.0, 0.0, 31.162]], "sites_fractional": [["Si", 0.9664, 0.9893, 0.4236], ["Si", 0.3264, 0.1099, 0.4245], ["Si", 0.1719, 0.3933, 0.424], ["Si", 0.5329, 0.5073, 0.4238], ["Si", 0.3948, 0.7987, 0.4176], ["Si", 0.6793, 0.8942, 0.4141], ["Si", 0.6115, 0.205, 0.4143], ["Si", 0.8876, 0.2948, 0.4135], ["Si", 0.8182, 0.6068, 0.414], ["Si", 0.1043, 0.7008, 0.4174], ["C", 0.2493, 0.2509, 0.3891], ["C", 0.3491, 0.9547, 0.3865], ["C", 0.4527, 0.6459, 0.3867], ["C", 0.5563, 0.3584, 0.3847], ["C", 0.6461, 0.0497, 0.3816], ["C", 0.7498, 0.7507, 0.3817], ["C", 0.8514, 0.4508, 0.3816], ["C", 0.9451, 0.1412, 0.3847], ["C", 0.0453, 0.8529, 0.3866], ["C", 0.1498, 0.5465, 0.3856], ["Si", 0.1009, 0.1965, 0.3508], ["Si", 0.1978, 0.9039, 0.3506], ["Si", 0.3016, 0.5961, 0.3504], ["Si", 0.399, 0.3039, 0.3509], ["Si", 0.4956, 0.0006, 0.3482], ["Si", 0.5983, 0.6979, 0.3483], ["Si", 0.7006, 0.4026, 0.3475], ["Si", 0.7987, 0.0973, 0.3477], ["Si", 0.9006, 0.802, 0.3482], ["Si", 0.0032, 0.4998, 0.348], ["C", 0.15, 0.05, 0.3144], ["C", 0.45, 0.15, 0.3144], ["C", 0.35, 0.45, 0.3144], ["C", 0.65, 0.55, 0.3144], ["C", 0.55, 0.85, 0.3144], ["C", 0.85, 0.95, 0.3144], ["C", 0.75, 0.25, 0.3144], ["C", 0.05, 0.35, 0.3144], ["C", 0.95, 0.65, 0.3144], ["C", 0.25, 0.75, 0.3144], ["Si", 0.0, 0.0, 0.2794], ["Si", 0.3, 0.1, 0.2794], ["Si", 0.2, 0.4, 0.2794], ["Si", 0.5, 0.5, 0.2794], ["Si", 0.4, 0.8, 0.2794], ["Si", 0.7, 0.9, 0.2794], ["Si", 0.6, 0.2, 0.2794], ["Si", 0.9, 0.3, 0.2794], ["Si", 0.8, 0.6, 0.2794], ["Si", 0.1, 0.7, 0.2794], ["C", 0.25, 0.25, 0.2445], ["C", 0.35, 0.95, 0.2445], ["C", 0.45, 0.65, 0.2445], ["C", 0.55, 0.35, 0.2445], ["C", 0.65, 0.05, 0.2445], ["C", 0.75, 0.75, 0.2445], ["C", 0.85, 0.45, 0.2445], ["C", 0.95, 0.15, 0.2445], ["C", 0.05, 0.85, 0.2445], ["C", 0.15, 0.55, 0.2445], ["Si", 0.1, 0.2, 0.2096], ["Si", 0.2, 0.9, 0.2096], ["Si", 0.3, 0.6, 0.2096], ["Si", 0.4, 0.3, 0.2096], ["Si", 0.5, 1.0, 0.2096], ["Si", 0.6, 0.7, 0.2096], ["Si", 0.7, 0.4, 0.2096], ["Si", 0.8, 0.1, 0.2096], ["Si", 0.9, 0.8, 0.2096], ["Si", 1.0, 0.5, 0.2096], ["C", 0.15, 0.05, 0.1747], ["C", 0.45, 0.15, 0.1747], ["C", 0.35, 0.45, 0.1747], ["C", 0.65, 0.55, 0.1747], ["C", 0.55, 0.85, 0.1747], ["C", 0.85, 0.95, 0.1747], ["C", 0.75, 0.25, 0.1747], ["C", 0.05, 0.35, 0.1747], ["C", 0.95, 0.65, 0.1747], ["C", 0.25, 0.75, 0.1747], ["Si", 0.0, 0.0, 0.1397], ["Si", 0.3, 0.1, 0.1397], ["Si", 0.2, 0.4, 0.1397], ["Si", 0.5, 0.5, 0.1397], ["Si", 0.4, 0.8, 0.1397], ["Si", 0.7, 0.9, 0.1397], ["Si", 0.6, 0.2, 0.1397], ["Si", 0.9, 0.3, 0.1397], ["Si", 0.8, 0.6, 0.1397], ["Si", 0.1, 0.7, 0.1397], ["C", 0.25, 0.25, 0.1048], ["C", 0.35, 0.95, 0.1048], ["C", 0.45, 0.65, 0.1048], ["C", 0.55, 0.35, 0.1048], ["C", 0.65, 0.05, 0.1048], ["C", 0.75, 0.75, 0.1048], ["C", 0.85, 0.45, 0.1048], ["C", 0.95, 0.15, 0.1048], ["C", 0.05, 0.85, 0.1048], ["C", 0.15, 0.55, 0.1048], ["Si", 0.0993, 0.1998, 0.072], ["Si", 0.2013, 0.901, 0.0698], ["Si", 0.3034, 0.6063, 0.0688], ["Si", 0.3987, 0.3054, 0.072], ["Si", 0.499, 0.9992, 0.0697], ["Si", 0.6005, 0.701, 0.0662], ["Si", 0.7016, 0.4005, 0.0705], ["Si", 0.8007, 0.0952, 0.0712], ["Si", 0.8969, 0.7958, 0.0687], ["Si", 0.9994, 0.4993, 0.0706], ["C", 0.146, 0.0531, 0.0361], ["C", 0.4453, 0.1559, 0.0383], ["C", 0.3529, 0.4538, 0.0352], ["C", 0.6556, 0.5453, 0.0312], ["C", 0.548, 0.8562, 0.0284], ["C", 0.8467, 0.947, 0.0334], ["C", 0.7523, 0.2455, 0.0378], ["C", 0.0512, 0.3465, 0.0367], ["C", 0.9492, 0.6436, 0.033], ["C", 0.2558, 0.7584, 0.0309], ["Si", 0.0008, 0.9927, 0.0016], ["Si", 0.2911, 0.1243, 0.0053], ["Si", 0.1967, 0.4095, 0.0044], ["Si", 0.5067, 0.4826, 0.9985], ["Si", 0.3908, 0.8405, 0.9898], ["Si", 0.6965, 0.9252, 0.9945], ["Si", 0.5972, 0.2038, 0.0068], ["Si", 0.9058, 0.2792, 0.0039], ["Si", 0.8146, 0.5641, 0.9945], ["Si", 0.1013, 0.7004, 0.0016], ["O", 0.2254, 0.4322, 0.4702], ["La", 0.6834, 0.3654, 0.5868], ["La", 0.1908, 0.9236, 0.5232], ["O", 0.8395, 0.158, 0.6687], ["O", 0.6876, 0.568, 0.4438], ["O", 0.0147, 0.3417, 0.4433], ["O", 0.5371, 0.2199, 0.8789], ["O", 0.9514, 0.1376, 0.9759], ["O", 0.0906, 0.6877, 0.5473], ["La", 0.9341, 0.277, 0.7325], ["O", 0.1968, 0.4379, 0.646], ["O", 0.333, 0.0008, 0.9735], ["La", 0.6061, 0.6954, 0.9018], ["La", 0.5712, 0.6823, 0.6895], ["La", 0.5834, 0.6619, 0.5208], ["La", 0.0957, 0.2069, 0.6002], ["O", 0.5543, 0.1565, 0.6285], ["La", 0.5612, 0.9782, 0.7695], ["O", 0.1849, 0.3889, 0.5571], ["O", 0.8421, 0.3771, 0.7919], ["O", 0.1609, 0.5281, 0.88], ["O", 0.9392, 0.5214, 0.7217], ["O", 0.4814, 0.4893, 0.5655], ["La", 0.3545, 0.3934, 0.9044], ["O", 0.993, 0.994, 0.5657], ["Al", 0.4125, 0.484, 0.7599], ["O", 0.5675, 0.1396, 0.7157], ["O", 0.9585, 0.6495, 0.4433], ["Al", 0.2814, 0.2065, 0.803], ["O", 0.854, 0.0598, 0.7592], ["La", 0.875, 0.9224, 0.6968], ["O", 0.4772, 0.4796, 0.4707], ["Al", 0.6643, 0.2013, 0.6722], ["O", 0.1496, 0.5509, 0.9766], ["O", 0.9019, 0.1632, 0.8598], ["La", 0.379, 0.2925, 0.5192], ["O", 0.8629, 0.4095, 0.975], ["La", 0.2717, 0.6146, 0.5935], ["O", 0.7774, 0.5592, 0.8587], ["La", 0.0077, 0.4772, 0.5188], ["La", 0.6271, 0.3814, 0.8279], ["O", 0.2394, 0.237, 0.8589], ["La", 0.0151, 0.3551, 0.8451], ["O", 0.3949, 0.5077, 0.7041], ["O", 0.5498, 0.3311, 0.9771], ["La", 0.0086, 0.9753, 0.8098], ["O", 0.0222, 0.0141, 0.4708], ["O", 0.2464, 0.2667, 0.9766], ["La", 0.1407, 0.6014, 0.7043], ["La", 0.7267, 0.0549, 0.8926], ["O", 0.7036, 0.8781, 0.5466], ["O", 0.8002, 0.6356, 0.9493], ["O", 0.3419, 0.0372, 0.8039], ["O", 0.4088, 0.3166, 0.7821], ["O", 0.737, 0.8757, 0.9473], ["O", 0.4344, 0.8389, 0.7285], ["La", 0.9649, 0.7121, 0.891], ["O", 0.607, 0.1947, 0.5384], ["O", 0.5774, 0.5473, 0.7719], ["O", 0.0758, 0.8558, 0.7346], ["O", 0.723, 0.8201, 0.6427], ["La", 0.3803, 0.2989, 0.6709], ["O", 0.2677, 0.0912, 0.4716], ["O", 0.395, 0.7912, 0.5447], ["O", 0.2478, 0.7544, 0.4441], ["O", 0.2011, 0.1348, 0.6672], ["O", 0.0221, 0.6906, 0.8174], ["O", 0.4172, 0.8019, 0.9406], ["O", 0.8426, 0.8768, 0.8568], ["O", 0.1626, 0.876, 0.8682], ["O", 0.5418, 0.8441, 0.4435], ["O", 0.6392, 0.0779, 0.9759], ["La", 0.813, 0.0798, 0.5197], ["O", 0.5432, 0.8988, 0.8607], ["La", 0.263, 0.6843, 0.8318], ["O", 0.0864, 0.763, 0.6453], ["O", 0.2903, 0.0984, 0.5661], ["O", 0.1113, 0.2239, 0.7825], ["La", 0.2531, 0.9149, 0.6863], ["La", 0.3518, 0.0107, 0.8837], ["O", 0.902, 0.2842, 0.5553], ["O", 0.4804, 0.1655, 0.4431], ["O", 0.7516, 0.2471, 0.4426], ["La", 0.5183, 0.9549, 0.592], ["O", 0.721, 0.8017, 0.7381], ["O", 0.6402, 0.3821, 0.6626], ["O", 0.4621, 0.5403, 0.8611], ["O", 0.2529, 0.5563, 0.7733], ["La", 0.8958, 0.776, 0.59], ["O", 0.0501, 0.8466, 0.9748], ["La", 0.8258, 0.6276, 0.7819], ["O", 0.7888, 0.5739, 0.5531], ["O", 0.4037, 0.7831, 0.6386], ["O", 0.4703, 0.557, 0.9549], ["O", 0.8083, 0.9408, 0.4433]]}, "structure_after_r2scan": {"lattice_angstrom": [[8.708, 4.354, 0.0], [-4.354, 8.708, 0.0], [0.0, 0.0, 31.162]], "sites_fractional": [["Si", 0.9684, 0.9895, 0.4242], ["Si", 0.3263, 0.1053, 0.4244], ["Si", 0.1744, 0.3916, 0.4242], ["Si", 0.5323, 0.5056, 0.4238], ["Si", 0.3957, 0.7979, 0.4173], ["Si", 0.6807, 0.8937, 0.4143], ["Si", 0.6113, 0.2046, 0.4145], ["Si", 0.8881, 0.2946, 0.4134], ["Si", 0.8179, 0.6061, 0.4141], ["Si", 0.1043, 0.6999, 0.4174], ["C", 0.2495, 0.2487, 0.389], ["C", 0.35, 0.953, 0.3857], ["C", 0.4532, 0.6451, 0.3864], ["C", 0.5564, 0.3574, 0.3843], ["C", 0.6465, 0.0491, 0.3816], ["C", 0.7503, 0.7504, 0.3816], ["C", 0.8515, 0.4507, 0.3813], ["C", 0.9454, 0.1409, 0.3845], ["C", 0.0459, 0.8525, 0.3864], ["C", 0.1504, 0.5455, 0.3856], ["Si", 0.1009, 0.1962, 0.3512], ["Si", 0.198, 0.9034, 0.3507], ["Si", 0.3017, 0.5958, 0.3506], ["Si", 0.3991, 0.303, 0.3513], ["Si", 0.4963, 0.0005, 0.3484], ["Si", 0.5988, 0.6976, 0.3487], ["Si", 0.7006, 0.4027, 0.3477], ["Si", 0.799, 0.0969, 0.3481], ["Si", 0.9009, 0.8022, 0.3485], ["Si", 0.0034, 0.4995, 0.3484], ["C", 0.15, 0.05, 0.3144], ["C", 0.45, 0.15, 0.3144], ["C", 0.35, 0.45, 0.3144], ["C", 0.65, 0.55, 0.3144], ["C", 0.55, 0.85, 0.3144], ["C", 0.85, 0.95, 0.3144], ["C", 0.75, 0.25, 0.3144], ["C", 0.05, 0.35, 0.3144], ["C", 0.95, 0.65, 0.3144], ["C", 0.25, 0.75, 0.3144], ["Si", 0.0, 0.0, 0.2794], ["Si", 0.3, 0.1, 0.2794], ["Si", 0.2, 0.4, 0.2794], ["Si", 0.5, 0.5, 0.2794], ["Si", 0.4, 0.8, 0.2794], ["Si", 0.7, 0.9, 0.2794], ["Si", 0.6, 0.2, 0.2794], ["Si", 0.9, 0.3, 0.2794], ["Si", 0.8, 0.6, 0.2794], ["Si", 0.1, 0.7, 0.2794], ["C", 0.25, 0.25, 0.2445], ["C", 0.35, 0.95, 0.2445], ["C", 0.45, 0.65, 0.2445], ["C", 0.55, 0.35, 0.2445], ["C", 0.65, 0.05, 0.2445], ["C", 0.75, 0.75, 0.2445], ["C", 0.85, 0.45, 0.2445], ["C", 0.95, 0.15, 0.2445], ["C", 0.05, 0.85, 0.2445], ["C", 0.15, 0.55, 0.2445], ["Si", 0.1, 0.2, 0.2096], ["Si", 0.2, 0.9, 0.2096], ["Si", 0.3, 0.6, 0.2096], ["Si", 0.4, 0.3, 0.2096], ["Si", 0.5, 1.0, 0.2096], ["Si", 0.6, 0.7, 0.2096], ["Si", 0.7, 0.4, 0.2096], ["Si", 0.8, 0.1, 0.2096], ["Si", 0.9, 0.8, 0.2096], ["Si", 1.0, 0.5, 0.2096], ["C", 0.15, 0.05, 0.1747], ["C", 0.45, 0.15, 0.1747], ["C", 0.35, 0.45, 0.1747], ["C", 0.65, 0.55, 0.1747], ["C", 0.55, 0.85, 0.1747], ["C", 0.85, 0.95, 0.1747], ["C", 0.75, 0.25, 0.1747], ["C", 0.05, 0.35, 0.1747], ["C", 0.95, 0.65, 0.1747], ["C", 0.25, 0.75, 0.1747], ["Si", 0.0, 0.0, 0.1397], ["Si", 0.3, 0.1, 0.1397], ["Si", 0.2, 0.4, 0.1397], ["Si", 0.5, 0.5, 0.1397], ["Si", 0.4, 0.8, 0.1397], ["Si", 0.7, 0.9, 0.1397], ["Si", 0.6, 0.2, 0.1397], ["Si", 0.9, 0.3, 0.1397], ["Si", 0.8, 0.6, 0.1397], ["Si", 0.1, 0.7, 0.1397], ["C", 0.25, 0.25, 0.1048], ["C", 0.35, 0.95, 0.1048], ["C", 0.45, 0.65, 0.1048], ["C", 0.55, 0.35, 0.1048], ["C", 0.65, 0.05, 0.1048], ["C", 0.75, 0.75, 0.1048], ["C", 0.85, 0.45, 0.1048], ["C", 0.95, 0.15, 0.1048], ["C", 0.05, 0.85, 0.1048], ["C", 0.15, 0.55, 0.1048], ["Si", 0.0994, 0.1997, 0.0717], ["Si", 0.2016, 0.9008, 0.0694], ["Si", 0.3035, 0.6058, 0.0685], ["Si", 0.3989, 0.305, 0.0716], ["Si", 0.4991, 0.9993, 0.0696], ["Si", 0.6005, 0.7011, 0.066], ["Si", 0.7016, 0.4009, 0.0699], ["Si", 0.8006, 0.0951, 0.071], ["Si", 0.8969, 0.7959, 0.0686], ["Si", 0.9993, 0.4993, 0.0703], ["C", 0.1462, 0.0531, 0.0365], ["C", 0.4455, 0.1554, 0.0385], ["C", 0.3525, 0.4531, 0.0354], ["C", 0.6551, 0.5465, 0.0311], ["C", 0.5484, 0.8564, 0.0296], ["C", 0.847, 0.9471, 0.0341], ["C", 0.7522, 0.2451, 0.0383], ["C", 0.0511, 0.3463, 0.037], ["C", 0.9491, 0.6443, 0.0335], ["C", 0.2565, 0.7576, 0.0313], ["Si", 0.0003, 0.9928, 0.002], ["Si", 0.2916, 0.1228, 0.0052], ["Si", 0.1965, 0.4091, 0.0044], ["Si", 0.5056, 0.4826, 0.9982], ["Si", 0.3943, 0.8391, 0.9904], ["Si", 0.6964, 0.9233, 0.9951], ["Si", 0.598, 0.203, 0.0068], ["Si", 0.9052, 0.2788, 0.0042], ["Si", 0.8158, 0.5656, 0.9942], ["Si", 0.1011, 0.7005, 0.0021], ["O", 0.229, 0.4246, 0.4705], ["La", 0.692, 0.3506, 0.5871], ["La", 0.1975, 0.9127, 0.5253], ["O", 0.8507, 0.1338, 0.6679], ["O", 0.6868, 0.5666, 0.4434], ["O", 0.016, 0.3416, 0.4426], ["O", 0.5286, 0.2001, 0.8817], ["O", 0.9517, 0.1373, 0.9766], ["O", 0.0945, 0.6725, 0.5469], ["La", 0.9405, 0.2554, 0.7321], ["O", 0.2003, 0.4102, 0.6463], ["O", 0.3318, 0.9969, 0.9744], ["La", 0.6137, 0.6852, 0.9014], ["La", 0.5687, 0.6486, 0.6944], ["La", 0.5874, 0.6452, 0.5218], ["La", 0.0972, 0.1927, 0.6019], ["O", 0.5765, 0.1348, 0.623], ["La", 0.552, 0.9533, 0.7699], ["O", 0.1886, 0.3759, 0.5577], ["O", 0.85, 0.3634, 0.7903], ["O", 0.1686, 0.5121, 0.8782], ["O", 0.9507, 0.4998, 0.7202], ["O", 0.4873, 0.4714, 0.5661], ["La", 0.3588, 0.3761, 0.9036], ["O", 0.9966, 0.975, 0.5663], ["Al", 0.4215, 0.4403, 0.7619], ["O", 0.5744, 0.0946, 0.7098], ["O", 0.9587, 0.6487, 0.4429], ["Al", 0.2845, 0.1822, 0.8042], ["O", 0.8674, 0.0386, 0.7596], ["La", 0.8681, 0.9023, 0.6976], ["O", 0.4769, 0.4756, 0.4703], ["Al", 0.6746, 0.1747, 0.6697], ["O", 0.148, 0.551, 0.9776], ["O", 0.8399, 0.2372, 0.8707], ["La", 0.3856, 0.2776, 0.5201], ["O", 0.8615, 0.4097, 0.9765], ["La", 0.2749, 0.5942, 0.5936], ["O", 0.7867, 0.5677, 0.856], ["La", 0.0128, 0.462, 0.5195], ["La", 0.6492, 0.3627, 0.8335], ["O", 0.2372, 0.212, 0.8599], ["La", 0.0246, 0.3451, 0.8438], ["O", 0.399, 0.4659, 0.7063], ["O", 0.5513, 0.331, 0.9778], ["La", 0.0429, 0.9425, 0.8025], ["O", 0.025, 0.0139, 0.4711], ["O", 0.246, 0.2657, 0.9772], ["La", 0.1549, 0.5706, 0.7042], ["La", 0.732, 0.0492, 0.8928], ["O", 0.7081, 0.8597, 0.5479], ["O", 0.8098, 0.6342, 0.9485], ["O", 0.3246, 0.0057, 0.8036], ["O", 0.427, 0.2747, 0.7849], ["O", 0.7357, 0.8693, 0.9489], ["O", 0.4189, 0.7984, 0.7341], ["La", 0.983, 0.7061, 0.8883], ["O", 0.6178, 0.1987, 0.5337], ["O", 0.581, 0.5194, 0.7719], ["O", 0.075, 0.8337, 0.7327], ["O", 0.7194, 0.7957, 0.6426], ["La", 0.3896, 0.2709, 0.6664], ["O", 0.2728, 0.0744, 0.4712], ["O", 0.4005, 0.7736, 0.5482], ["O", 0.2487, 0.7529, 0.4433], ["O", 0.2118, 0.1105, 0.6675], ["O", 0.0339, 0.6844, 0.814], ["O", 0.4299, 0.8024, 0.9421], ["O", 0.8835, 0.8999, 0.8598], ["O", 0.185, 0.8418, 0.87], ["O", 0.5423, 0.8433, 0.4429], ["O", 0.6406, 0.0759, 0.9769], ["La", 0.8149, 0.066, 0.5215], ["O", 0.5527, 0.8831, 0.8571], ["La", 0.2848, 0.6624, 0.828], ["O", 0.0957, 0.7364, 0.6441], ["O", 0.2871, 0.09, 0.5663], ["O", 0.1178, 0.2028, 0.7821], ["La", 0.2538, 0.8881, 0.6855], ["La", 0.3593, 0.9909, 0.8844], ["O", 0.9074, 0.2684, 0.5561], ["O", 0.4789, 0.1646, 0.4423], ["O", 0.752, 0.2469, 0.4419], ["La", 0.5373, 0.9123, 0.5995], ["O", 0.7135, 0.7825, 0.7397], ["O", 0.6491, 0.3556, 0.6641], ["O", 0.4731, 0.5255, 0.8625], ["O", 0.2586, 0.5075, 0.7763], ["La", 0.9042, 0.7566, 0.5902], ["O", 0.0507, 0.8472, 0.9761], ["La", 0.8343, 0.6079, 0.7796], ["O", 0.7957, 0.5591, 0.5529], ["O", 0.4084, 0.7458, 0.6428], ["O", 0.4659, 0.5544, 0.9547], ["O", 0.8102, 0.9394, 0.4433]]}, "definitions": "The barrier for holes is the channel's valence edge less the insulator's, and that for electrons is the insulator's conduction edge less the channel's. By our own rule, the glass's valence edge passes over one filled level for every 20 anions, which in oxides usually puts it 0.2 to 0.7 eV under the highest, and with nitrogen can put it further. Its conduction edge passes over up to as many empty levels that are spread over fewer than ten atoms.", "run_times": ["r²SCAN and HSE06 on the channel's crystal in our DFT code (8 atoms): 9 s on 16 vCPUs (AMD EPYC).", "melt, quench and vibrations of the glass with PET-MAD, 6 runs (95 atoms): 807 to 944 s each on 4 vCPUs (Intel Xeon).", "r²SCAN relaxation of the glass in our DFT code, 6 runs (95 atoms): 131 to 1,472 s each on 16 vCPUs (AMD EPYC, Intel Xeon).", "levels of the glass in our DFT code, once with HSE06 and twice with dielectric-dependent PBE0, 6 runs (95 atoms): 270 to 1,296 s each on 16 vCPUs (AMD EPYC, Intel Xeon).", "melt and quench of the insulator on the channel with PET-MAD, 10 runs (225 atoms): 466 to 1,820 s each on 16 vCPUs (AMD EPYC, Intel Xeon).", "r²SCAN relaxation of the stack in our DFT code, 10 runs (225 atoms): 111 to 300 s each on 16 vCPUs (AMD EPYC, Intel Xeon)."]}